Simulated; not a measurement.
{"formula": "LiN3", "space_group": "R-3m", "property": "the elastic constants, and the bulk, shear and Young's moduli", "method": {"name": "small strains, starting from the crystal as relaxed in RPBE", "program": "our DFT code", "run_in": "RPBE", "as_run": ["Our DFT code strained the relaxed crystal, in RPBE."], "by_quantity": ["bulk modulus: RPBE, Hill's mean"], "in_general": "The cell is strained slightly along each independent direction, its atoms are relaxed, and the elastic constants are read from the stresses, in the ground state's own method and magnetic order. The moduli are Hill's means for a dense polycrystal at 0 K. They say how a perfect crystal gives at first, and nothing of when it yields or breaks. Our DFT code, VASP or ABINIT gives the forces and stresses, and our own scripts fit the constants to them. Outside our DFT code they also relax the atoms, and they correct VASP's stress for its cutoff."}, "notes": ["Our DFT code strained the relaxed crystal, in RPBE."], "caution": "Some of these results are doubtful; see the notes after them.", "structure": {"cell": {"a": 3.44, "c": 14.553}, "sites": [["Li", "3a", 0, 0, 0], ["N", "3b", 0, 0, 0.5], ["N", "6c", 0, 0, 0.4185]], "relaxed_in": "RPBE", "starting_structure": "a calculated one from the Materials Project"}, "values": {"bulk_modulus_in_GPa": 29, "shear_modulus_in_GPa": 11, "Young's_modulus_in_GPa": 29}, "notes_on_the_results": {"notes": ["Elastic constants in GPa (atoms relaxed under strains of about 1%, x along a and y in the plane of a and b): C₁₁ = 36.7, C₁₂ = 21.2, C₁₃ = 10.8, C₃₃ = 127, C₄₄ = 5.3, C₁₄ = −1.4.", "A polycrystal, by Hill's mean: bulk modulus 29.1 GPa, shear modulus 10.7 GPa, Young's modulus 28.6 GPa, Poisson's ratio 0.34. The crystal is so anisotropic that the mean is only a rough guide, since Reuss's and Voigt's bounds put the shear modulus between 7.2 and 14.2 GPa."]}, "run_times": {"this_calculation": ["Our DFT code, RPBE relaxation in a fixed cell for the elastic constants, 9 runs (4 atoms, 405 k-points): from 4 s (1 step) to 7 s (5 steps) on 4 vCPUs (AMD EPYC), summing to 51 s."]}}